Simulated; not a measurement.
{"formula": "C15H12MoN2O6", "space_group": "P-1", "property": "band gap", "method": {"name": "HSE06, without phonons or spin–orbit coupling, but for the values that name the coupling", "program": "dft", "known_error": ""}, "notes": ["Coordinates of k are in the reciprocal axes of the conventional cell."], "structure": {"cell": {"a": 9.09, "b": 9.734, "c": 10.238, "alpha": 63.86, "beta": 64.25, "gamma": 89.76}, "sites": [["N", "2i", 0.1767, 0.096, 0.4777], ["N", "2i", 0.2194, 0.2116, 0.3204], ["H", "2i", -0.0151, 0.1966, 0.5578], ["H", "2i", 0.0213, 0.379, 0.7034], ["H", "2i", 0.0604, 0.4725, 0.2482], ["H", "2i", 0.1434, 0.502, 0.7247], ["H", "2i", 0.2158, 0.2739, 0.758], ["H", "2i", 0.2257, 0.8921, 0.1744], ["H", "2i", 0.2292, 0.4306, 0.0635], ["H", "2i", 0.2426, 0.6167, 0.3342], ["H", "2i", 0.3492, 0.0642, 0.8674], ["H", "2i", 0.3523, 0.6154, 0.766], ["H", "2i", 0.3614, 0.7957, 0.0289], ["H", "2i", 0.4123, 0.2977, 0.4881], ["Mo", "2i", 0.3366, 0.9252, 0.4985], ["C", "2i", 0.0203, 0.003, 0.2314], ["C", "2i", 0.0161, 0.2228, -0.003], ["C", "2i", 0.0162, 0.4421, 0.7707], ["C", "2i", 0.0472, 0.1028, 0.5961], ["C", "2i", 0.0555, 0.8764, 0.8305], ["C", "2i", 0.1604, 0.1981, 0.8907], ["C", "2i", 0.1674, 0.9828, 0.1218], ["C", "2i", 0.236, 0.0792, 0.9529], ["C", "2i", 0.3451, 0.4203, 0.9773], ["C", "2i", 0.3556, 0.1987, 0.2131], ["C", "2i", 0.3578, 0.6083, 0.2447], ["C", "2i", 0.4135, 0.5232, 0.8096], ["C", "2i", 0.4251, 0.7084, 0.0764], ["C", "2i", 0.4252, 0.3039, 0.0369], ["C", "2i", 0.4366, 0.4898, 0.3029], ["O", "2i", 0.0624, 0.6633, 0.0545], ["O", "2i", 0.1953, 0.8551, 0.7284], ["O", "2i", 0.2437, 0.7882, 0.4814], ["O", "2i", 0.3626, 0.39, 0.4673], ["O", "2i", 0.4344, 0.0881, 0.2638], ["O", "2i", 0.4715, 0.1237, 0.5117]], "relaxed_in": "r²SCAN+rVV10", "starting_structure": "a measured one from the Crystallography Open Database"}, "values": {"band_gap_eV": 1.87, "gap_type": "indirect", "valence_top_at": "zone-boundary point k = (0, 0.5, 0.5)", "conduction_bottom_at": "zone-boundary point k = (0.5, 0, 0.5)", "least_direct_gap_eV": 1.92, "least_direct_gap_at": "zone-boundary point k = (0.5, 0, 0.5)", "band_gap_with_spin_orbit_eV": 1.87}, "ground_state": {"method": "r²SCAN+rVV10", "program": "dft", "energy_above_hull_meV_per_atom": 258, "band_gap_eV": 1.29, "magnetic_order": "none"}, "notes_on_the_results": {"notes": ["Spin–orbit coupling doesn't change the gap in r²SCAN on this structure, and so is taken not to change HSE06's."]}, "run_times": {"this_property": ["HSE06 single point with band energies (72 atoms, 12 k-points, bands at 6 k-points): 51 s on 32 vCPUs (Intel Xeon).", "r²SCAN single point, 2 runs (72 atoms): 21 s (3×3×3 k-mesh) and 51 s (4×4×4 k-mesh) on 16 vCPUs (Intel Xeon).", "r²SCAN single point with band energies, 2 runs (72 atoms, 3×3×3 k-mesh): 25 s (bands at 68 k-points) and 44 s (bands at 30 k-points) on 16 vCPUs.", "r²SCAN+SOC single point with band energies (72 atoms, 3×3×3 k-mesh, with a search for the band edges over many further k-points): 59 s on 16 vCPUs (Intel Xeon).", "Together these used 81 vCPU-minutes.", "Of these, the runs added for a study of the band edges with spin–orbit coupling (methods run: r²SCAN, r²SCAN+SOC) used 53 vCPU-minutes.", "A calculation may also rest on runs that weren't added for it."]}}